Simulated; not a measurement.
{"material": "La₂Ni₃ on GaN(0001)", "family": "contacts to nitride semiconductors", "design": {"semiconductor": "GaN", "face": "(0001)", "contact": "La2Ni3"}, "name": "La₂Ni₃ on GaN(0001)", "semiconductor": "GaN", "semiconductor_face": "(0001)", "contact": "La2Ni3", "contact_structure": "relaxed from COD 1540869", "contact_space_group": "Cmce", "spin": "none, so any magnetic order is left out", "terminating_element": null, "segregated_element": null, "method": "Periodic cells of alternating semiconductor and contact, each with two interfaces and its own orientation of the contact, which takes the strain. The learned potential PET-MAD chose each cell's endings and arrangement. Our DFT code then relaxed all but the semiconductor's middle in r²SCAN (PAW, 480 eV). A barrier joins r²SCAN's Fermi level to the bulk's HSE06 band edges through the electrostatic potential in that middle, with spin–orbit coupling in the valence edge. It is the named face's, and the interface energy is the mean of that face's and the opposite one's. The interface energy is against the bulk semiconductor and the strained contact, whose strain energy is the learned potential's, at the chemical potentials given, which are in the middle of any range that is left free, and against the pure element for any added atoms. That with no reservoir has each cell at the potentials that favour it least, of those that the two crystals allow. A relaxation has settled once its forces are under 0.12 eV/Å and the next step promises under 0.03 eV, or once they are under 0.35 eV/Å and two steps have gained under 0.03 eV.", "check_against_measurements": {"summary": "This method failed its comparison with measurements on such contacts. Against published electron barriers of 13 contacts on GaN and AlN, it was 1.16 eV off (root mean square), though studies of n-type and p-type layers differ by more than that among themselves. Within one study, the difference between two contacts was 1.00 eV off, which is worse than the 0.42 eV of predicting none. AlGaN₂, BN, most compounds and interface energies are unchecked. That comparison came before the search was made to favour stoichiometric faces, and a rerun of most of its cases was still worse than predicting none. The calculated gaps of GaN and AlN are 3.15 and 5.61 eV, against a measured 3.43 (Liu et al., MRS Proceedings) and 6.02 (Physical Review B 82, 075208, 2010). So these values are this method's, and aren't known to be a real contact's.", "properties": {}}, "notes": ["with one cell, the barrier is that of the arrangement found, and another search could give a different one", "on this polar face the barrier is rough, as the potential's slope in the semiconductor's middle is followed in a straight line to the face", "every interface is clean and at 0 K; the search lets the outer 3 to 4 Å of each crystal mix, which for a reactive metal can take up most or all of the contact, as that may be only 11 Å thick", "the search is short and can miss the lowest arrangement, and the barriers have no image lowering or band bending", "the k-mesh is shifted to leave out the zone's centre, so states at a band's very edge aren't sampled; a negative barrier means that the Fermi level lies in the band, and its size is rough", "VASP supplied the band edges' small steps from the k-mesh to the true extrema, and the spin–orbit shift", "in choosing the cells, any more or less N than a stoichiometric face has was priced at whichever end of the semiconductor's range of chemical potentials favours it least", "the search could add or remove outer atoms, so the element that meets the contact needn't be the one that usually ends this face"], "electron_barrier_eV": 0.59, "hole_barrier_eV": 2.56, "hse06_band_gap_eV": 3.15, "interface_energy_J_per_m2": 0.61, "interface_energy_with_no_reservoir_J_per_m2": 0.83, "values_are": "means over the cells", "cells_without_a_result": 0, "barrier_standard_error_eV": 0.27, "barrier_standard_error_is": "from the 0.27 eV by which such a contact's cells usually scatter", "chemical_potentials_against_the_elements_eV": {"Ga": -0.65, "N": -0.65, "La": -0.34, "Ni": -0.23}, "cells": [{"contact_face": "(001)", "contact_strains_percent": [5.3, -6.7], "area_angstrom2": 70.4, "formula": "Ga72La29N73Ni38", "electron_barrier_eV": 0.59, "hole_barrier_eV": 2.56, "interface_energy_J_per_m2": 0.61, "rough_electron_barrier_at_the_opposite_face_eV": 0.8, "k_mesh": [6, 2, 1], "largest_force_eV_per_angstrom": 0.096, "relaxation_settled": true, "thickest_mixed_layer_angstrom": 1.2, "contact_atoms": 67, "contact_atoms_over_3.6_angstrom_from_the_semiconductors": 50, "structure_from_the_learned_potential": {"lattice_angstrom": [[0.0, 5.523, 0.0], [-12.754, 0.0, 0.0], [-1.7, -2.089, 42.136]], "species": ["Ni", "Ni", "Ni", "Ni", "Ni", "Ni", "Ni", "N", "La", "La", "Ni", "La", "La", "La", "N", "N", "N", "N", "N", "N", "N", "N", "Ga", "Ga", "Ga", "Ga", "Ga", "Ga", "Ga", "Ga", "N", "N", "N", "N", "N", "N", "N", "N", "Ga", "Ga", "Ga", "Ga", "Ga", "Ga", "Ga", "Ga", "N", "N", "N", "N", "N", "N", "N", "N", "Ga", "Ga", "Ga", "Ga", "Ga", "Ga", "Ga", "Ga", "N", "N", "N", "N", "N", "N", "N", "N", "Ga", "Ga", "Ga", "Ga", "Ga", "Ga", "Ga", "Ga", "N", "N", "N", "N", "N", "N", "N", "N", "Ga", "Ga", "Ga", "Ga", "Ga", "Ga", "Ga", "Ga", "N", "N", "N", "N", "N", "N", "N", "N", "Ga", "Ga", "Ga", "Ga", "Ga", "Ga", "Ga", "Ga", "N", "N", "N", "N", "N", "N", "N", "N", "Ga", "Ga", "Ga", "Ga", "Ga", "Ga", "Ga", "Ga", "Ga", "Ga", "N", "N", "N", "N", "N", "N", "N", "N", "Ga", "Ga", "Ga", "Ga", "Ga", "Ga", "Ga", "Ga", "Ga", "N", "N", "N", "N", "Ga", "N", "N", "Ga", "N", "N", "Ga", "Ga", "Ga", "La", "La", "La", "Ni", "Ni", "Ni", "La", "La", "La", "Ni", "Ni", "Ni", "Ni", "Ni", "Ni", "La", "La", "La", "Ni", "Ni", "Ni", "La", "La", "La", "Ni", "Ni", "Ni", "Ni", "Ni", "Ni", "La", "La", "La", "Ni", "Ni", "Ni", "La", "La", "La", "Ni", "Ni", "Ni", "Ni", "Ni", "Ni", "La", "La", "La", "Ni", "Ni", "Ni", "La", "La", "La"], "cartesian_positions_angstrom": [[-5.066, 3.418, -14.953], [-7.421, 3.184, -15.237], [-9.506, 2.161, -14.563], [-1.04, 0.717, -14.835], [-3.171, 4.984, -14.91], [-11.924, 2.233, -14.708], [-9.27, 4.578, -14.516], [-3.455, 3.369, -13.851], [-1.212, 3.701, -12.933], [-3.784, 1.114, -12.906], [-10.755, 3.336, -12.817], [-11.429, 6.156, -12.624], [-8.135, 0.977, -12.621], [-6.076, 3.695, -12.599], [-6.372, 5.486, -10.812], [-11.164, 2.763, -10.867], [-7.91, 2.728, -10.798], [-3.176, 0.035, -10.731], [-9.573, 0.044, -10.758], [-4.77, 2.73, -10.749], [-1.623, 2.795, -10.71], [-12.775, 5.502, -10.725], [-12.796, 1.863, -10.072], [-1.619, 4.647, -9.997], [-8.003, 4.56, -10.065], [-3.163, 1.87, -9.989], [-9.58, 1.896, -10.044], [-4.717, 4.609, -10.028], [-6.332, 1.79, -10.016], [-11.168, 4.562, -10.05], [-7.972, 4.595, -8.135], [-12.745, 1.851, -8.129], [-1.596, 4.612, -8.072], [-9.567, 1.857, -8.12], [-4.78, 4.598, -8.103], [-3.185, 1.846, -8.068], [-6.372, 1.826, -8.097], [-11.153, 4.596, -8.117], [-1.582, 2.768, -7.442], [0.009, 0.011, -7.462], [-3.19, 0.004, -7.43], [-7.967, 2.76, -7.457], [-9.564, 0.005, -7.474], [-4.783, 2.76, -7.439], [-6.38, 5.509, -7.453], [-11.162, 2.765, -7.45], [-9.563, 0.001, -5.528], [-11.158, 2.763, -5.514], [-6.379, -0.004, -5.514], [-7.972, 2.761, -5.519], [-3.19, -0.0, -5.497], [-4.784, 2.762, -5.504], [0.006, 0.005, -5.518], [-1.588, 2.762, -5.506], [-11.157, 4.606, -4.865], [0.004, 1.842, -4.859], [-7.973, 4.602, -4.864], [-9.565, 1.84, -4.865], [-4.784, 4.602, -4.857], [-6.378, 1.84, -4.862], [-1.588, 4.605, -4.862], [-3.185, 1.844, -4.858], [-11.16, 4.602, -2.917], [0.0, 1.841, -2.917], [-7.971, 4.602, -2.917], [-9.565, 1.841, -2.917], [-4.783, 4.602, -2.917], [-6.377, 1.841, -2.917], [-1.594, 4.602, -2.917], [-3.188, 1.841, -2.917], [-9.565, 0.0, -2.277], [-11.16, 2.761, -2.277], [-6.377, 0.0, -2.277], [-7.971, 2.761, -2.277], [-3.188, 0.0, -2.277], [-4.783, 2.761, -2.277], [0.0, 0.0, -2.277], [-1.594, 2.761, -2.277], [-9.565, 0.0, -0.32], [-11.16, 2.761, -0.32], [-6.377, 0.0, -0.32], [-7.971, 2.761, -0.32], [-3.188, 0.0, -0.32], [-4.783, 2.761, -0.32], [0.0, 0.0, -0.32], [-1.594, 2.761, -0.32], [-11.16, 4.602, 0.32], [0.0, 1.841, 0.32], [-7.971, 4.602, 0.32], [-9.565, 1.841, 0.32], [-4.783, 4.602, 0.32], [-6.377, 1.841, 0.32], [-1.594, 4.602, 0.32], [-3.188, 1.841, 0.32], [-11.16, 4.602, 2.277], [0.0, 1.841, 2.277], [-7.971, 4.602, 2.277], [-9.565, 1.841, 2.277], [-4.783, 4.602, 2.277], [-6.377, 1.841, 2.277], [-1.594, 4.602, 2.277], [-3.188, 1.841, 2.277], [-9.565, 0.0, 2.917], [-11.16, 2.761, 2.917], [-6.377, 0.0, 2.917], [-7.971, 2.761, 2.917], [-3.188, 0.0, 2.917], [-4.783, 2.761, 2.917], [0.0, 0.0, 2.917], [-1.594, 2.761, 2.917], [-9.569, -0.02, 4.892], [-11.162, 2.776, 4.888], [-6.371, 0.003, 4.863], [-7.955, 2.754, 4.875], [-3.202, 0.017, 4.899], [-4.774, 2.77, 4.894], [-0.002, -0.006, 4.906], [-1.608, 2.764, 4.886], [-11.162, 4.605, 5.522], [-0.015, 1.853, 5.473], [-7.941, 4.602, 5.476], [-9.557, 1.84, 5.436], [-4.793, 4.609, 5.52], [-6.354, 1.827, 5.5], [-1.621, 4.6, 5.491], [-3.197, 1.851, 5.554], [-9.449, 5.575, 8.023], [-4.844, 2.795, 8.116], [-9.558, 1.84, 7.38], [-4.806, 4.612, 7.504], [-1.631, 4.575, 7.449], [-12.773, 1.848, 7.437], [-3.194, 1.848, 7.577], [-11.16, 4.6, 7.621], [-7.922, 4.619, 7.433], [-6.362, 1.813, 7.457], [-1.565, 2.777, 8.138], [-0.131, 0.046, 8.048], [-7.962, 2.764, 7.986], [-3.205, 5.479, 8.117], [-6.366, 5.534, 8.204], [-11.144, 2.636, 8.048], [-3.255, 1.871, 10.312], [-11.169, 4.615, 9.808], [-8.057, 4.441, 10.708], [-8.003, 2.728, 9.847], [-1.545, 2.721, 10.143], [-0.037, 5.53, 10.031], [-3.147, 5.502, 10.094], [-6.526, 1.926, 10.78], [-11.1, 2.732, 10.052], [-6.428, 5.53, 10.214], [-1.547, 4.535, 10.949], [-9.546, 5.548, 10.038], [-4.856, 2.839, 10.149], [0.164, 1.781, 10.927], [-9.446, 1.855, 10.866], [-4.735, 4.713, 10.987], [-2.048, 1.31, 13.0], [-10.945, 4.217, 12.702], [-6.968, 5.512, 13.311], [0.39, 1.665, 13.441], [-8.098, 2.928, 12.809], [-4.189, 5.032, 13.419], [-5.034, 2.553, 13.538], [-1.276, 4.235, 14.517], [-9.729, 1.532, 14.513], [-9.331, 4.264, 14.826], [-7.087, 3.339, 15.189], [-0.942, 1.509, 15.572], [-3.2, 0.516, 15.529], [-11.638, 2.866, 15.526], [-5.266, -0.569, 15.616], [-3.529, 3.014, 16.68], [-11.632, -0.17, 16.754], [-7.06, 1.099, 16.759], [-6.053, 3.669, 17.525], [-1.715, -0.044, 17.42], [-10.331, 2.059, 17.549], [-4.246, 0.306, 18.488], [-0.47, 2.499, 18.205], [-8.709, 3.992, 17.682], [-4.525, 3.128, 19.418], [-0.375, -0.224, 19.462], [-8.786, 1.269, 19.264], [-2.373, 4.116, 19.442], [-10.997, 0.664, 19.456], [-6.668, 2.192, 19.374], [-2.315, 1.423, 20.888], [-10.754, 3.419, 20.412], [-6.846, -0.639, 20.57], [-3.786, 4.412, 21.385], [0.344, 1.199, 21.365], [-8.147, 2.588, 21.309], [-5.406, 2.124, 22.028], [-0.771, 4.228, 22.28], [-9.798, 0.627, 22.098], [-5.289, -0.599, 23.188], [-0.977, 1.307, 23.498], [-9.625, 3.487, 23.181], [-3.111, 0.266, 23.284], [-11.752, 2.508, 23.323], [-7.406, 3.96, 23.31], [-3.232, 3.078, 24.446], [-11.436, -0.207, 24.986], [-7.584, 1.219, 24.437], [-5.857, 3.47, 25.086], [-1.708, -0.146, 25.245], [-10.327, 2.395, 25.221], [-4.397, 0.317, 26.018], [-0.44, 2.573, 26.279], [-8.238, 3.989, 26.425]]}, "structure_relaxed_in_r2scan": {"lattice_angstrom": [[0.0, 5.523, 0.0], [-12.754, 0.0, 0.0], [-1.679, -2.007, 42.416]], "species": ["Ni", "Ni", "Ni", "Ni", "Ni", "Ni", "Ni", "N", "La", "La", "Ni", "La", "La", "La", "N", "N", "N", "N", "N", "N", "N", "N", "Ga", "Ga", "Ga", "Ga", "Ga", "Ga", "Ga", "Ga", "N", "N", "N", "N", "N", "N", "N", "N", "Ga", "Ga", "Ga", "Ga", "Ga", "Ga", "Ga", "Ga", "N", "N", "N", "N", "N", "N", "N", "N", "Ga", "Ga", "Ga", "Ga", "Ga", "Ga", "Ga", "Ga", "N", "N", "N", "N", "N", "N", "N", "N", "Ga", "Ga", "Ga", "Ga", "Ga", "Ga", "Ga", "Ga", "N", "N", "N", "N", "N", "N", "N", "N", "Ga", "Ga", "Ga", "Ga", "Ga", "Ga", "Ga", "Ga", "N", "N", "N", "N", "N", "N", "N", "N", "Ga", "Ga", "Ga", "Ga", "Ga", "Ga", "Ga", "Ga", "N", "N", "N", "N", "N", "N", "N", "N", "Ga", "Ga", "Ga", "Ga", "Ga", "Ga", "Ga", "Ga", "Ga", "Ga", "N", "N", "N", "N", "N", "N", "N", "N", "Ga", "Ga", "Ga", "Ga", "Ga", "Ga", "Ga", "Ga", "Ga", "N", "N", "N", "N", "Ga", "N", "N", "Ga", "N", "N", "Ga", "Ga", "Ga", "La", "La", "La", "Ni", "Ni", "Ni", "La", "La", "La", "Ni", "Ni", "Ni", "Ni", "Ni", "Ni", "La", "La", "La", "Ni", "Ni", "Ni", "La", "La", "La", "Ni", "Ni", "Ni", "Ni", "Ni", "Ni", "La", "La", "La", "Ni", "Ni", "Ni", "La", "La", "La", "Ni", "Ni", "Ni", "Ni", "Ni", "Ni", "La", "La", "La", "Ni", "Ni", "Ni", "La", "La", "La"], "cartesian_positions_angstrom": [[-5.001, 3.53, -15.216], [-7.369, 3.174, -15.358], [-9.453, 2.269, -14.571], [-0.962, 0.705, -14.887], [-3.101, 4.939, -14.932], [-11.882, 2.197, -14.74], [-9.248, 4.624, -14.55], [-3.535, 3.338, -13.819], [-1.269, 3.616, -12.958], [-3.751, 1.054, -12.979], [-10.809, 3.228, -12.732], [-11.417, 6.075, -12.701], [-8.135, 0.998, -12.664], [-5.881, 3.73, -12.714], [-6.388, 5.469, -10.773], [-11.164, 2.761, -10.808], [-7.918, 2.712, -10.776], [-3.193, 0.037, -10.718], [-9.579, 0.03, -10.738], [-4.776, 2.746, -10.716], [-1.616, 2.805, -10.687], [-12.763, 5.512, -10.706], [-12.789, 1.862, -10.079], [-1.617, 4.658, -10.012], [-7.996, 4.545, -10.085], [-3.173, 1.876, -10.009], [-9.572, 1.875, -10.051], [-4.742, 4.612, -10.019], [-6.341, 1.788, -10.043], [-11.163, 4.572, -10.044], [-7.974, 4.589, -8.118], [-12.748, 1.849, -8.109], [-1.6, 4.616, -8.065], [-9.568, 1.848, -8.102], [-4.783, 4.599, -8.077], [-3.185, 1.847, -8.062], [-6.375, 1.827, -8.09], [-11.158, 4.597, -8.095], [-1.585, 2.769, -7.456], [0.004, 0.01, -7.468], [-3.192, 0.006, -7.439], [-7.969, 2.756, -7.466], [-9.561, -0.004, -7.479], [-4.786, 2.755, -7.45], [-6.387, 5.51, -7.463], [-11.162, 2.761, -7.456], [-9.565, -0.0, -5.518], [-11.157, 2.76, -5.505], [-6.38, -0.006, -5.508], [-7.97, 2.76, -5.51], [-3.19, 0.0, -5.491], [-4.787, 2.76, -5.499], [0.004, 0.004, -5.509], [-1.591, 2.761, -5.501], [-11.158, 4.604, -4.875], [0.002, 1.842, -4.869], [-7.974, 4.601, -4.873], [-9.563, 1.838, -4.874], [-4.785, 4.602, -4.868], [-6.379, 1.837, -4.871], [-1.59, 4.604, -4.871], [-3.188, 1.844, -4.869], [-11.16, 4.602, -2.917], [0.0, 1.841, -2.917], [-7.971, 4.602, -2.917], [-9.565, 1.841, -2.917], [-4.783, 4.602, -2.917], [-6.377, 1.841, -2.917], [-1.594, 4.602, -2.917], [-3.188, 1.841, -2.917], [-9.565, 0.0, -2.277], [-11.16, 2.761, -2.277], [-6.377, 0.0, -2.277], [-7.971, 2.761, -2.277], [-3.188, 0.0, -2.277], [-4.783, 2.761, -2.277], [0.0, 0.0, -2.277], [-1.594, 2.761, -2.277], [-9.565, 0.0, -0.32], [-11.16, 2.761, -0.32], [-6.377, 0.0, -0.32], [-7.971, 2.761, -0.32], [-3.188, 0.0, -0.32], [-4.783, 2.761, -0.32], [0.0, 0.0, -0.32], [-1.594, 2.761, -0.32], [-11.16, 4.602, 0.32], [0.0, 1.841, 0.32], [-7.971, 4.602, 0.32], [-9.565, 1.841, 0.32], [-4.783, 4.602, 0.32], [-6.377, 1.841, 0.32], [-1.594, 4.602, 0.32], [-3.188, 1.841, 0.32], [-11.16, 4.602, 2.277], [0.0, 1.841, 2.277], [-7.971, 4.602, 2.277], [-9.565, 1.841, 2.277], [-4.783, 4.602, 2.277], [-6.377, 1.841, 2.277], [-1.594, 4.602, 2.277], [-3.188, 1.841, 2.277], [-9.565, 0.0, 2.917], [-11.16, 2.761, 2.917], [-6.377, 0.0, 2.917], [-7.971, 2.761, 2.917], [-3.188, 0.0, 2.917], [-4.783, 2.761, 2.917], [0.0, 0.0, 2.917], [-1.594, 2.761, 2.917], [-9.57, -0.011, 4.872], [-11.169, 2.773, 4.871], [-6.366, 0.002, 4.856], [-7.957, 2.76, 4.864], [-3.194, 0.008, 4.88], [-4.775, 2.771, 4.88], [-0.001, -0.006, 4.888], [-1.605, 2.76, 4.87], [-11.161, 4.604, 5.531], [-0.014, 1.849, 5.488], [-7.946, 4.61, 5.487], [-9.563, 1.844, 5.452], [-4.787, 4.611, 5.533], [-6.356, 1.831, 5.509], [-1.615, 4.595, 5.506], [-3.195, 1.845, 5.542], [-9.46, 5.568, 8.036], [-4.817, 2.795, 8.138], [-9.557, 1.841, 7.376], [-4.796, 4.622, 7.489], [-1.634, 4.584, 7.456], [-12.772, 1.856, 7.436], [-3.197, 1.85, 7.507], [-11.162, 4.601, 7.551], [-7.921, 4.622, 7.425], [-6.356, 1.824, 7.45], [-1.59, 2.764, 8.16], [-0.111, 0.042, 8.052], [-7.958, 2.765, 8.006], [-3.205, 5.512, 8.156], [-6.363, 5.538, 8.212], [-11.14, 2.66, 8.062], [-3.286, 1.891, 10.538], [-11.168, 4.634, 9.9], [-8.039, 4.454, 10.743], [-8.017, 2.734, 9.864], [-1.543, 2.718, 10.12], [-0.04, 5.548, 10.014], [-3.158, 5.515, 10.097], [-6.516, 1.943, 10.796], [-11.1, 2.74, 10.046], [-6.414, 5.548, 10.192], [-1.564, 4.527, 10.922], [-9.535, 5.553, 10.012], [-4.863, 2.854, 10.1], [0.149, 1.81, 10.897], [-9.44, 1.842, 10.894], [-4.746, 4.706, 10.976], [-1.981, 1.258, 13.014], [-10.915, 4.107, 12.781], [-6.969, 5.482, 13.355], [0.432, 1.645, 13.479], [-7.977, 2.901, 12.819], [-4.182, 5.003, 13.492], [-4.959, 2.494, 13.501], [-1.266, 4.176, 14.438], [-9.835, 1.409, 14.473], [-9.289, 4.164, 14.874], [-7.038, 3.373, 15.254], [-0.915, 1.572, 15.627], [-3.145, 0.452, 15.619], [-11.468, 2.884, 15.73], [-5.3, -0.46, 15.67], [-3.598, 3.037, 16.594], [-11.815, -0.162, 16.7], [-7.162, 1.227, 16.796], [-6.096, 3.781, 17.564], [-1.717, -0.071, 17.495], [-10.246, 1.676, 17.71], [-4.254, 0.328, 18.514], [-0.388, 2.478, 18.299], [-8.922, 4.01, 17.793], [-4.582, 3.078, 19.429], [-0.463, -0.208, 19.6], [-8.786, 1.172, 19.55], [-2.422, 4.042, 19.426], [-10.984, 0.357, 19.673], [-6.815, 2.362, 19.42], [-2.317, 1.362, 20.952], [-10.694, 3.213, 20.567], [-6.799, -0.619, 20.695], [-3.8, 4.423, 21.446], [0.308, 1.162, 21.524], [-8.089, 2.502, 21.509], [-5.344, 2.175, 22.161], [-0.853, 4.196, 22.416], [-9.888, 0.464, 22.338], [-5.232, -0.613, 23.367], [-0.914, 1.275, 23.694], [-9.567, 3.41, 23.34], [-3.056, 0.254, 23.451], [-11.731, 2.526, 23.422], [-7.324, 3.855, 23.477], [-3.251, 3.114, 24.7], [-11.474, -0.289, 25.235], [-7.557, 1.207, 24.513], [-5.815, 3.446, 25.329], [-1.718, -0.116, 25.482], [-10.353, 2.303, 25.38], [-4.42, 0.32, 26.307], [-0.403, 2.526, 26.536], [-8.321, 4.012, 26.588]]}}], "notes_on_the_results": {"notes": ["the search could add or remove atoms at the chemical potentials given, as if from a reservoir, and the interface energy includes what that gained; had the two crystals been their only source, with pure elements left over, the same cells would give 0.83 J/m², or less if those elements reacted in turn"]}, "run_times": ["structure search with the learned potential PET-MAD (212 atoms): 895 s on 16 vCPUs (AMD EPYC).", "r²SCAN relaxation in our DFT code (212 atoms): 812 s on 16 vCPUs (AMD EPYC).", "r²SCAN single point in our DFT code (212 atoms): 652 s on 60 vCPUs (AMD EPYC)."]}